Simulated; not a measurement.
{"formula": "RbI3", "space_group": "Pnma", "property": "point defect", "of": {"defect": "O on I's site", "site": ["I", "4c", 0.3428, 0.25, 0.3468]}, "method": {"name": "r²SCAN+rVV10 supercell at one k-point, searched from several starting structures in PBEsol, corrected for its size, and set against HSE06's band edges", "program": "VASP 6.6.1, with our DFT code for the band edges and the permittivity, and pydefect 0.10.1 for the correction", "known_error": "Twenty-four acceptors' levels were 0.26 eV from measured ones on average, and mostly too deep; formation energies were 0.5 eV off for Schottky and Frenkel pairs, nearly all in halides, and a like calculation of neutral oxygen vacancies was 0.8 eV off."}, "notes": ["Charges from +1 to −1 were calculated, in a supercell of 48 atoms whose images lie 9.7 Å apart. There, at one mean-value k-point, away from Γ, VASP relaxed 15 defect structures with PBEsol, and then, with r²SCAN+rVV10, the best at each charge that the defect held. A relaxation stops, often at its first step in the second functional, once it is predicted to gain under 4 meV more in the first or 8 meV in the second, and that gain is counted. One that runs out of steps may have up to 50 meV left. The size correction (after Kumagai and Oba) uses a static permittivity of 4.9 to 10.8 by axis. Of three sites it is on the one that is lowest at a charge of −1, by 0.23 and 0.27 eV in PBEsol. Its other charges were started only there, and on another site its levels may differ.", "The remaining notes are on the crystal's structure and ground state.", "The gap of a halide in r²SCAN+rVV10 is typically 25 to 35% too narrow, by our tests.", "With spin–orbit coupling a gap in r²SCAN+rVV10 is usually too narrow, so it needn't be nearer the real one than the gap without."], "caution": "Some of these results are doubtful; see the notes after them.", "structure": {"cell": {"a": 10.742, "b": 6.556, "c": 9.73}, "sites": [["Rb", "4c", 0.1695, 0.25, 0.0272], ["I", "4c", 0.1253, 0.25, 0.5443], ["I", "4c", 0.3428, 0.25, 0.3468], ["I", "4c", 0.4228, 0.25, 0.7625]], "relaxed_in": "r²SCAN+rVV10", "starting_structure": "a calculated one from the Materials Project"}, "values": {"host_band_gap_eV": 2.58, "stable_charges": [1, 0, -1], "transition_levels": [{"charges": "+1/0", "above_valence_band_eV": 1.0, "below_conduction_band_eV": 1.58}, {"charges": "0/-1", "above_valence_band_eV": 1.1, "below_conduction_band_eV": 1.48}], "formation_energy_with_fermi_level_at_valence_band_top_eV": {"+1": 1.16, "0": 2.16, "-1": 3.26}, "formation_energy_with_fermi_level_in_mid_gap_eV": 1.97, "growth_for_these_energies": {"chemical_potentials_from_elements_at_0_K_eV": {"O": -1.1, "I": -0.1}, "in_equilibrium_with": ["O₂ gas at 1000 K and 1 bar", "solid RbI from the Materials Project"]}, "unpaired_electrons": {"+1": 0, "0": 1, "-1": 0}, "capture_of_a_carrier": {"charge_before": 0, "captures": "electron", "zero_phonon_line_eV": 1.48, "relaxation_energy_eV": 0.39, "mean_phonon_energy_meV": 11, "huang_rhys_factor": 36.4, "classical_barrier_to_nonradiative_capture_eV": 0.76, "emission_peak_if_radiative_eV": 1.09, "emission_width_at_300_K_eV": 0.34}}, "ground_state": {"method": "r²SCAN+rVV10", "program": "our DFT code", "energy_above_hull_meV_per_atom": 0, "magnetic_order": "none"}, "notes_on_the_results": {"notes": ["Aligned by the mean electrostatic potential, HSE06's valence-band top lies 0.37 eV below r²SCAN+rVV10's, and its conduction-band bottom 0.24 eV above r²SCAN+rVV10's, whose gap is 1.97 eV with the supercell's settings. These values leave out spin–orbit coupling, which narrows the ground state's gap by 0.15 eV. Unless it is said below, a deep level stays put while those edges move, so its depth changes by that edge's shift.", "At a charge of −1, it has 1 I at 2.01 Å and 1 Rb at 2.88 Å, where I had 1 I at 3.02 Å and 1 Rb at 3.62 Å, and lies 0.6 Å off the site, and 2 Rb atoms have moved 0.9 to 1.1 Å towards the defect's site. At a charge of 0, with one unpaired electron and 70% of the atoms' spin on one O and one I, it has 1 I at 2.00 Å and 1 Rb at 2.94 Å, where I had 1 I at 3.02 Å and 1 Rb at 3.62 Å, and lies 0.7 Å off the site, and 2 Rb atoms have moved 1.0 to 1.1 Å towards the defect's site. At a charge of +1, it has 2 I at 1.93 to 2.35 Å, where I had 1 I at 3.02 Å and 1 Rb at 3.62 Å (of which 1 Rb is now 4.83 Å away), and lies 2.4 Å off the site, and 3 I atoms have moved 0.7 to 0.9 Å off their sites.", "By these energies the crystal can't form from I₂ at 1000 K and 1 bar (−1.06 eV for I), so the growth that needs the least of that gas is taken, whether or not it is the best.", "At a charge of 0 the defect can capture an electron from the conduction-band bottom, which frees 1.48 eV. The atoms then move, by 7.2 amu^½ Å in mass-weighted distance, and give 0.39 eV to phonons, so the emission peaks at 1.09 eV. Of that relaxation, 0.09 eV is the correction for the cell's size, mostly for the ions' polarisation beyond it. The motion and its forces are only those within the cell. By the forces that set off that motion, the phonons' mean energy is 11 meV, and so the Huang–Rhys factor is 36. That makes the band 0.15 eV wide at half its height in the cold, and 0.34 eV at 300 K. The two states' parabolas cross 0.76 eV up, which is the classical barrier to capture without light. Any error in HSE06's gap passes into these energies. Stiff modes rule the phonons' mean energy, so the Huang–Rhys factor is a lower bound. The electron is taken from its band's edge, though by this method it first traps itself in this crystal, by 0.95 eV, which would lower the zero-phonon line by as much. In our tests in GaN, this method's emission peaks were 0.15 to 0.9 eV too low.", "Not every starting structure settled in the search for a distortion that traps a hole at a charge of −1, so a lower state at a charge of 0 may have been missed.", "These further numbers aren't settled. At a charge of 0 the search for a trapped hole found one that is bound by 1.48 eV, but its level reached the gap's other edge, where this method can't follow it. The distortion that traps the hole costs 0.35 eV, so that its light would peak at 0.75 eV.", "The charge 0 is stable by only 0.05 eV, which is within this method's error, so it may not be stable at all. At a charge of +1 it has moved so far that it is really an interstitial beside a vacancy. Only the nearest neighbours are listed, so longer bonds may be left out. HSE06 often makes so wide a gap too narrow, by a few tenths of an eV or, in the widest, by over 2 eV, so levels may lie further from one edge or both than is given, and one just inside the true gap may be missed. The edges' error also passes into the formation energies of charged states, and of those with a shallow or localised carrier."]}, "run_times": {"this_property": ["Our DFT code, r²SCAN single point, 2 runs (16 atoms): 20 s (16 k-points) and 33 s (60 k-points) on 4 vCPUs (AMD EPYC).", "Our DFT code, r²SCAN single point with band energies, 3 runs (16 atoms, 16 k-points): from 17 s (bands at 27 k-points) to 28 s (bands at 54 k-points) on 16 vCPUs (AMD EPYC), summing to 71 s.", "Our DFT code, r²SCAN single point with band energies (16 atoms, 16 k-points, bands at 4 k-points): 17 s on 4 vCPUs (AMD EPYC).", "Our DFT code, HSE06 single point with band energies (16 atoms, 16 k-points, bands at 3 k-points): 3.0 min on 32 vCPUs (AMD EPYC).", "Our DFT code, r²SCAN single point with band energies (16 atoms, 45 k-points, bands at 4 k-points): 22 s on 4 vCPUs (AMD EPYC).", "Our DFT code, r²SCAN DFPT Γ-point phonons, permittivity and Born charges with their ground state (16 atoms, 24 k-points, further k-points of its own for the field's response): 46 s on 16 vCPUs (AMD EPYC).", "pydefect, finite-size charge corrections, 39 runs: 2 to 5 s each on 4 vCPUs, summing to 2.2 min.", "Its runs, timed or not, include those on the perfect crystal, and any on an element, but not those behind its hull of competing phases."]}}